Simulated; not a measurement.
{"material": "amorphous Ge₃₉Te₃₂Se₂₉", "family": "selector and phase-change alloys", "design": {"base": "Ge", "second": "Te", "second_percent": 32, "third": "Se", "third_percent": 29, "fourth": null, "fourth_percent": 0}, "nominal_atomic_percent": {"Ge": 39.0, "Se": 29.0, "Te": 32.0}, "method": "One cell of this glass, which learned potentials quenched from the melt and DFT then relaxed. One cell's values scatter about the glass's. The melts were cooled under a load, which was chosen to bring six trial glasses near their measured densities. So fast a quench leaves more disorder than a real glass has, and the composition may really crystallise or unmix. VASP then calculated the cells in r²SCAN+rVV10 at one k-point, without spin. A cell counts as relaxed if no force is over 0.15 eV/Å. A learned potential proposes how the ions follow a strain or a field, and directions in which it slides are pinned. That can leave one cell's modulus a fifth too high. The moduli are Voigt's averages, an upper bound. Neighbours are counted within 0.4 Å of the sum of their covalent radii but not across four-membered rings, and their means are over the atoms. The mean bond length averages each kind of bond's median. The formation energy is from the elements' crystals and molecules, whose runs had their own cutoff and k-meshes, with no correction. The electrons' responses are plain r²SCAN's. The spectrum is of independent electrons on a finer mesh, with the empty bands raised by HSE06's shift. Tauc's line is fitted where α is 100,000 to 400,000 per cm. The index is at 1550 nm, from that spectrum alone. The index leaves out the defects' absorption, below the Tauc gap or under 0.25 eV in r²SCAN. A nearly gapless cell's index can be a fifth from the others'.", "check_against_measurements": {"summary": "Against measurements on chalcogenide films and glasses, this method's mean error, and its root-mean-square error in a change, were: density 3% low and 4% (32 cases, and 1 with no value); Young's modulus 14% low and 20% (32 cases); index 7% high and 11% (18 cases); dielectric constant κ 4% high and 24% (8 cases, and 2 with no value); Tauc gap 22% low and 29% (27 cases). Over amorphous materials of all sorts, they were 1% high and 2% for 50 bond lengths, and 1% high and 13% for 53 coordination numbers. Between like materials the Tauc gap did no better than predicting no change. There were too few cases to judge dielectric constant κ. No formation energy or thermal conductivity was compared.", "properties": {"density": {"bar": "met", "least_change_taken_as_resolved": "10%"}, "Young's modulus": {"bar": "missed, with an error in a change of 20%, against a bar of 13% and 44% for predicting no change", "least_change_taken_as_resolved": "22%"}, "refractive index": {"bar": "missed, with an error in a change of 11%, against a bar of 3.5% and 22% for predicting no change", "least_change_taken_as_resolved": "13%"}, "mean bond length": {"bar": "missed, with an error in a change of 2.7% among films, against a bar of 2% and 22% for predicting no change", "least_change_taken_as_resolved": "4%"}, "mean coordination number": {"bar": "missed, with an error in a change of 13% (15% among films), against a bar of 10% and 69% for predicting no change", "least_change_taken_as_resolved": "17%"}}, "failed": {"Tauc gap, between like materials": "an error in a change of 29%, against a bar of 9% and 24% for predicting no change"}}, "atoms_in_the_cell": {"Ge": 39, "Se": 29, "Te": 32}, "density_g_per_cm3": 4.915, "youngs_modulus_gpa": 22.717, "mean_coordination": 2.74, "mean_bond_length_angstrom": 2.528, "formation_energy_ev_per_atom": -0.057, "static_dielectric_constant": 16.494, "refractive_index": 3.509, "tauc_gap_ev": 0.759, "bulk_modulus_gpa": 15.901, "shear_modulus_gpa": 9.001, "electronic_dielectric_constant": 10.549, "hse06_gap_between_levels_at_gamma_ev": 0.906, "failures": [], "structure_from_the_learned_potential": {"cubic_cell_side_angstrom": 14.526, "positions_angstrom": {"Ge": [[13.771, 11.366, 12.118], [1.939, 12.197, 3.62], [12.046, 6.595, 11.373], [0.802, 12.496, 9.156], [2.663, 9.113, 4.204], [11.468, 9.35, 2.759], [11.008, 9.152, 6.83], [8.235, 9.391, 0.356], [10.046, 7.766, 3.935], [8.072, 11.63, 3.31], [6.372, 4.315, 8.043], [12.124, 0.889, 13.695], [8.845, 5.255, 11.693], [8.897, 1.955, 13.116], [5.519, 10.549, 12.286], [11.825, 12.001, 9.265], [14.068, 6.911, 13.969], [11.406, 1.107, 2.466], [1.659, 0.559, 2.188], [13.801, 7.955, 5.254], [6.31, 12.366, 8.847], [5.104, 5.941, 4.744], [12.904, 13.944, 6.291], [3.63, 3.313, 9.921], [12.7, 4.262, 8.54], [3.254, 2.789, 5.865], [4.063, 2.658, 13.381], [4.088, 3.091, 2.423], [6.854, 6.819, 11.179], [14.257, 7.684, 11.65], [3.045, 11.703, 9.808], [9.246, 13.481, 7.161], [10.421, 5.887, 0.396], [5.852, 14.164, 5.466], [7.288, 1.391, 11.213], [6.008, 10.206, 9.916], [13.685, 13.613, 0.516], [2.267, 5.23, 12.967], [8.783, 0.697, 4.341]], "Se": [[12.715, 2.504, 0.965], [4.927, 1.58, 0.749], [9.615, 2.611, 3.315], [11.505, 11.182, 11.476], [1.709, 2.885, 2.64], [3.453, 13.983, 3.31], [10.011, 11.042, 8.102], [13.722, 11.018, 8.19], [5.218, 2.445, 4.363], [6.417, 10.84, 1.402], [10.759, 2.195, 11.731], [1.451, 14.396, 14.481], [4.254, 13.499, 8.759], [7.726, 1.177, 6.39], [1.124, 7.312, 3.881], [0.734, 9.734, 11.196], [4.637, 4.951, 13.162], [3.292, 5.253, 6.092], [2.37, 10.375, 2.177], [4.789, 1.392, 11.438], [11.186, 5.985, 9.254], [10.31, 13.452, 4.851], [1.538, 6.274, 10.932], [1.65, 6.448, 0.369], [1.698, 2.907, 13.15], [7.072, 14.04, 3.117], [0.029, 13.46, 11.214], [4.88, 2.399, 7.932], [8.925, 9.013, 5.563]], "Te": [[7.199, 12.022, 13.664], [8.387, 7.017, 2.119], [1.34, 2.024, 8.862], [10.235, 11.22, 1.467], [11.053, 2.991, 6.931], [12.692, 7.274, 1.616], [11.845, 6.162, 5.036], [8.277, 3.262, 9.554], [12.74, 4.733, 13.101], [4.764, 5.563, 2.169], [7.988, 8.655, 9.691], [13.859, 2.883, 10.494], [7.942, 4.185, 14.031], [8.076, 13.5, 10.438], [2.169, 11.059, 5.921], [11.691, 0.011, 8.668], [0.168, 5.131, 7.053], [5.157, 8.546, 4.738], [0.049, 7.797, 7.743], [3.779, 9.361, 8.942], [13.995, 11.003, 0.091], [13.066, 1.972, 5.333], [1.077, 14.146, 7.161], [4.943, 6.027, 9.405], [14.217, 13.625, 3.275], [12.866, 10.378, 4.715], [10.167, 7.74, 12.855], [3.331, 11.93, 12.393], [5.632, 8.114, 13.23], [9.706, 0.098, 0.246], [7.399, 5.223, 5.842], [6.966, 11.796, 6.411]]}}, "structure_relaxed_by_dft": {"cubic_cell_side_angstrom": 14.598, "positions_angstrom": {"Ge": [[13.919, 11.455, 12.017], [1.878, 12.135, 3.491], [12.194, 6.643, 11.607], [0.881, 12.586, 8.971], [2.632, 9.074, 4.17], [11.594, 9.422, 2.781], [11.09, 9.178, 6.87], [8.106, 9.363, 0.536], [10.198, 7.805, 3.945], [8.461, 11.857, 3.832], [6.234, 4.392, 8.112], [12.129, 0.955, 13.516], [8.856, 5.377, 11.787], [8.868, 2.082, 13.116], [5.473, 10.59, 12.376], [11.976, 12.029, 9.198], [14.32, 7.12, 14.167], [11.204, 0.929, 2.229], [1.628, 0.482, 2.033], [13.934, 7.937, 5.34], [6.386, 12.525, 8.985], [5.198, 5.941, 4.761], [13.15, 14.009, 6.28], [3.398, 3.242, 9.989], [12.807, 4.268, 8.711], [3.172, 2.865, 5.938], [4.101, 2.701, 13.44], [4.077, 3.017, 2.449], [6.864, 6.948, 11.204], [14.394, 7.809, 11.792], [3.078, 11.788, 9.748], [9.234, 13.602, 7.268], [10.555, 5.842, 0.47], [5.737, 14.211, 5.464], [7.196, 1.501, 11.288], [6.147, 10.334, 10.033], [13.618, 13.732, 0.359], [2.382, 5.368, 13.067], [8.668, 0.723, 4.368]], "Se": [[12.611, 2.411, 0.906], [4.938, 1.556, 0.726], [9.546, 2.527, 3.214], [11.651, 11.165, 11.388], [1.688, 2.798, 2.599], [3.45, 13.848, 2.965], [10.109, 11.167, 8.017], [13.876, 11.01, 8.157], [5.16, 2.369, 4.42], [6.234, 10.625, 1.564], [10.802, 2.454, 11.821], [1.299, 14.576, 14.361], [4.322, 13.654, 8.848], [7.609, 1.186, 6.416], [1.126, 7.208, 3.961], [0.835, 9.798, 11.167], [4.753, 4.977, 13.218], [3.38, 5.353, 6.127], [2.208, 10.24, 2.104], [4.721, 1.331, 11.524], [11.322, 6.012, 9.483], [10.24, 13.523, 4.869], [1.605, 6.392, 11.056], [1.867, 6.615, 0.414], [1.75, 3.047, 13.257], [7.048, 14.002, 3.176], [0.103, 13.546, 11.053], [4.767, 2.452, 7.982], [9.032, 9.075, 5.541]], "Te": [[6.968, 11.961, 14.079], [8.509, 6.892, 2.243], [1.272, 1.786, 9.141], [10.195, 11.183, 1.533], [11.15, 2.938, 7.125], [12.798, 7.345, 1.654], [11.932, 6.192, 5.145], [8.144, 3.375, 9.628], [13.059, 4.898, 13.391], [4.852, 5.472, 2.212], [8.182, 8.831, 9.908], [13.907, 2.983, 10.687], [7.928, 4.285, 14.126], [8.111, 13.736, 10.538], [2.25, 11.11, 5.856], [11.858, 14.574, 8.664], [0.267, 5.098, 7.282], [5.179, 8.544, 4.554], [0.097, 7.781, 7.839], [3.962, 9.496, 8.892], [14.049, 11.09, 14.53], [13.094, 2.004, 5.408], [1.319, 14.079, 6.862], [4.996, 6.285, 9.381], [14.259, 13.644, 3.162], [12.966, 10.38, 4.812], [10.238, 7.725, 13.024], [3.319, 12.03, 12.352], [5.559, 8.135, 13.24], [9.674, 0.041, 14.529], [7.438, 5.168, 5.922], [6.972, 11.845, 6.538]]}}, "run_times": ["melt and quench on a learned NEP in LAMMPS, and an anneal on PET-MAD-S 1.6, 6 runs (100 atoms): 709 to 1,390 s each on 4 vCPUs (AMD EPYC, Intel Xeon).", "r²SCAN+rVV10 relaxation in VASP, 6 runs (100 atoms): 671 to 1,076 s each on 16 vCPUs (AMD EPYC, Intel Xeon).", "r²SCAN response to a field in VASP, 4 runs (100 atoms): 1,678 to 4,236 s each on 16 vCPUs (AMD EPYC, Intel Xeon).", "r²SCAN+rVV10 force constants in VASP, 4 runs (100 atoms): 506 to 691 s each on 16 vCPUs (AMD EPYC, Intel Xeon).", "r²SCAN+rVV10 elastic constants in VASP, 6 runs (100 atoms): 751 to 1,222 s each on 16 vCPUs (AMD EPYC, Intel Xeon).", "HSE06 levels in VASP, 4 runs (100 atoms): 182 to 272 s each on 16 vCPUs (AMD EPYC, Intel Xeon).", "r²SCAN optical spectrum in VASP, 4 runs (100 atoms): 450 to 1,042 s each on 16 vCPUs (AMD EPYC)."]}